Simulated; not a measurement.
{"formula": "TiMn2P12", "space_group": "C2/c", "property": "pair of antisites", "of": {"defect": "Mn and Ti on each other's sites", "charge": 0}, "method": {"name": "r²SCAN supercell, relaxed in a fixed cell", "program": "dft", "known_error": "It wasn't checked against measurement; in our tests larger cells changed it by up to 0.52 eV, and may change it by more where the two atoms aren't neighbours or leave their sites."}, "notes": ["Two nearby atoms of unlike elements, from among Mn and Ti, were exchanged in a ferromagnetic supercell of 60 atoms that repeats every 8.5 Å, and all atoms were relaxed in the fixed cell.", "The remaining notes are on the crystal's structure and ground state.", "r²SCAN can give a metal moments that are too large, or that the real one lacks, and can choose the wrong order."], "caution": "The crystal's structure or ground state is in some doubt; see the notes after the results.", "values": {"energy_to_exchange_two_nearby_atoms_eV": 2.52}, "structure": {"cell": {"a": 16.037, "b": 5.792, "c": 10.645, "beta": 115.22}, "sites": [["Ti", "4e", 0, 0.1972, 0.25], ["Mn", "8f", 0.1829, 0.3103, 0.0462], ["P", "8f", 0.0326, 0.4495, 0.9281], ["P", "8f", 0.0627, 0.148, 0.667], ["P", "8f", 0.1173, 0.0509, 0.508], ["P", "8f", 0.1572, 0.3254, 0.2438], ["P", "8f", 0.1782, 0.3266, 0.8364], ["P", "8f", 0.2261, 0.3202, 0.5744]], "relaxed_in": "r²SCAN", "starting_structure": "a calculated one from the Materials Project"}, "ground_state": {"method": "r²SCAN", "program": "dft", "energy_above_hull_meV_per_atom": 5, "magnetic_order": "ferromagnetic"}, "notes_on_the_results": {"notes": ["The cheapest pair is Mn–Ti (4.40 Å), whose exchange takes 2.52 eV.", "The mean distance to the atoms that were nearest to each site goes from 2.27 to 2.42 Å with Ti on Mn's site (6 P, which end at 2.33 to 2.49 Å) and from 2.65 to 2.70 Å with Mn on Ti's site (8 P, which end at 2.58 to 2.85 Å).", "The exchanged atoms' moments: Mn +3.8 μB, against +0.6 on its own site. Each is counted in a sphere whose size follows the atom's shortest bond, so part of a change can come from that. It changes the crystal's net moment by +0.35 μB.", "A learned potential (PET-OMat) gave DFT its first guesses, and found no other low minimum by pushing the atoms around this pair, leaving aside any in which it goes back. Also relaxed: Mn–Ti (4.39 Å), at the same energy; Mn–Ti (4.37 Å), 0.01 eV higher; another Mn–Ti (4.40 Å), 0.01 eV higher; another Mn–Ti (4.39 Å), 0.02 eV higher; Mn–Ti (4.33 Å), 0.02 eV higher; Mn–Ti (4.34 Å), 0.02 eV higher; a third Mn–Ti (4.39 Å), 0.03 eV higher; Mn–Ti (4.36 Å), 0.04 eV higher; another Mn–Ti (4.33 Å), 0.07 eV higher; Mn–Ti (4.35 Å), 0.07 eV higher.", "The remaining notes are on the crystal's structure and ground state.", "In its magnetic order, a distortion shifts atoms by up to 0.03 Å, which is averaged out in the structure that is given.", "The ground state's bands, in r²SCAN, touch or overlap only slightly, and that functional can close a real gap."]}, "run_times": {"this_property": ["The learned potential PET-OMat, relaxations of a supercell with an antisite pair (60 atoms, 11 defect positions): 33 s on 16 vCPUs (Intel Xeon).", "r²SCAN relaxation in a fixed cell, 15 runs (60 atoms, 24 k-points, spin-polarised): from 72 s (6 steps) to 8.7 min (11 steps) on 16 vCPUs, summing to 64 min.", "r²SCAN single point, 46 runs (60 atoms, spin-polarised): from 36 s (24 k-points) to 19 min (175 k-points) on 16 vCPUs, summing to 4.0 h.", "Together these used 82 vCPU-hours.", "Its runs, timed or not, include those on the perfect crystal."]}}